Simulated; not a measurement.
{"formula": "Cs2MnSiO4", "space_group": "Cmc2_1", "property": "altermagnetism and spin splitting", "method": {"name": "r²SCAN+U (U = 1.7 eV on Mn)", "program": "dft", "known_error": "Its classing of a given order agreed with a second analysis for all 137 antiferromagnets in our tests, and r²SCAN overstated the largest splitting by 40% in the one metal that we set against photoemission (Yang et al., arXiv:2405.12575)."}, "notes": ["These values belong to the calculated collinear order, which may well not be the real one, and another order would have others.", "In the calculated order, spins are opposed in all of the Mn–Mn pairs at 5.19 Å and in none at 5.96 Å. The real crystal's pattern can be another.", "The remaining notes are on the crystal's structure and ground state.", "In our tests on oxides of divalent Mn or Ni, the gap in r²SCAN with a U was mostly too narrow, by up to 1.8 eV.", "r²SCAN+U can choose the wrong magnetic order, or give one to a crystal that really has none."], "caution": "Some of these results are doubtful; see the notes after them.", "values": {"is_altermagnet": true, "largest_spin_moment_within_a_sphere_μB": 3.98, "wave_type": "d", "mean_splitting_in_the_top_1_eV_of_filled_states_eV": 0.002, "mean_splitting_in_the_bottom_1_eV_of_empty_states_eV": 0.015, "largest_splitting_in_those_filled_states_eV": 0.015, "is_clearly_below_other_sorts_of_order": false, "best_other_order_less_best_altermagnet_meV_per_magnetic_atom": 0.3}, "structure": {"cell": {"a": 5.955, "b": 12.579, "c": 8.212}, "sites": [["Cs", "4a", 0, 0.0776, 0], ["Cs", "4a", 0, 0.4099, 0.1446], ["Mn", "4a", 0, 0.2057, 0.4197], ["Si", "4a", 0, 0.3064, 0.7076], ["O", "4a", 0, 0.1771, 0.6716], ["O", "4a", 0, 0.3577, 0.522], ["O", "8b", 0.2229, 0.3455, 0.8067]], "relaxed_in": "r²SCAN+U (U = 1.7 eV on Mn)", "starting_structure": "a calculated one from the Open Quantum Materials Database"}, "ground_state": {"method": "r²SCAN+U", "program": "dft", "energy_above_hull_meV_per_atom": 0, "magnetic_order": "antiferromagnetic"}, "notes_on_the_results": {"notes": ["It is an altermagnet, of d-wave type. No translation or inversion takes one spin's atoms to the other's, but a twofold screw rotation does. So the two spins' bands are split, with a sign that changes across two surfaces through Γ. Of the orders that were searched, the best that isn't an altermagnet lies within 0.5 meV per Mn of it, which is too close to rank. That compares the best order of each sort on the structure and k-points of the search's rougher runs, and so leaves out what each gains by relaxing. An order that alternates from cell to cell is no altermagnet. For each of the 5 distinct ways to double the cell, the one that is most like this order was also run, with no atom moved from this order's own relaxed structure. The lowest of those, which alternates across the (010) planes, lies within 0.5 meV per Mn of it, which is too close to rank. The energy that is given for the best other order counts the lowest of the doubled cells too.", "The splittings leave out spin–orbit coupling, and are between each band and the same band of the other spin at its k-point. A mean splitting is over a mesh of 251 k-points that is skewed to keep off the planes where symmetry allows no splitting. The largest splitting found in the top 1 eV of the filled states is 0.015 eV, between −0.61 and −0.60 eV from the valence top, at a point near k = (0, 0.5, 0.25). Bands are paired in order of energy, which understates a splitting where they cross. Here k is in the reciprocal axes of the conventional cell."]}, "run_times": {"this_property": ["r²SCAN+U single point with band energies (16 atoms, 160 k-points, bands at 125 k-points, spin-polarised): 46 s on 16 vCPUs (Intel Xeon).", "r²SCAN+U single point, 6 runs (spin-polarised): from 25 s (16 atoms, 96 k-points) to 95 s (32 atoms, 48 k-points) on 16 vCPUs (Intel Xeon), summing to 5.0 min.", "Together these used 91 vCPU-minutes."]}}